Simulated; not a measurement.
{"formula": "Na4SrSi2Te6", "space_group": "C2", "property": "refractive index and optical absorption", "method": {"name": "r²SCAN+rVV10 by independent particles, moved to HSE06's gap, without excitons, local fields, phonons or spin–orbit coupling", "program": "dft", "known_error": "In our tests on 54 crystals with direct gaps over 1.2 eV, it missed the refractive index measured below the gap by 3% on average, while Abbe numbers were about a quarter too high, and absorption near the edge was often only half the measured."}, "notes": ["If p, d or f levels of Te form a band edge, spin–orbit coupling mixes them, which can brighten a weak or forbidden transition, though not one that parity forbids, and can shrink the spread between polarisations.", "The onsets share the error of HSE06's gap. In our tests on 150 semiconductors to which it gave 1 to 4 eV, HSE06 missed the measured gap by 0.3 eV on average, and was up to about 1 eV too narrow in ionic ones.", "Coordinates of k are in the reciprocal axes of the conventional cell.", "The remaining notes are on the crystal's structure and ground state.", "The gap in r²SCAN+rVV10 is typically 20 to 30% too narrow, by our tests.", "With spin–orbit coupling a gap in r²SCAN+rVV10 is usually too narrow, so it needn't be nearer the real one than the gap without."], "caution": "Some of these results are doubtful; see the notes after them.", "values": {"refractive_index_at_long_wavelengths": 2.42, "electronic_permittivity": 5.87, "refractive_index_at_589_nm": 2.62, "refractive_index_at_589_nm_by_polarisation": {"perpendicular to the ab plane": 2.48, "along a": 2.69, "along b": 2.7}, "birefringence_at_long_wavelengths": 0.177, "birefringence_at_589_nm": 0.216, "abbe_number": null, "onset_of_direct_absorption_at_1_per_μm_eV": 3.01, "onset_above_band_gap_eV": 0.35, "onset_of_direct_absorption_at_10_per_μm_eV": 3.26, "direct_absorption_at_589_nm_per_μm": 0, "efficiency_of_an_ideal_solar_cell_0.5_μm_thick_by_direct_absorption_percent": 4.7}, "structure": {"cell": {"a": 7.644, "b": 13.218, "c": 8.387, "beta": 107.73}, "sites": [["Na", "2a", 0, 0, 0], ["Na", "2a", 0, 0.3257, 0], ["Na", "2a", 0, 0.6621, 0], ["Na", "2b", 0, 0.83, 0.5], ["Sr", "2b", 0, 0.1632, 0.5], ["Si", "4c", 0.048, 0.4958, 0.6475], ["Te", "4c", 0.2316, 0.492, 0.255], ["Te", "4c", 0.2315, 0.6548, 0.7456], ["Te", "4c", 0.244, 0.3417, 0.748]], "relaxed_in": "r²SCAN+rVV10", "starting_structure": "a guess, made by putting other elements into another crystal's structure, and relaxing or resizing it with learned potentials"}, "ground_state": {"method": "r²SCAN+rVV10", "program": "dft", "energy_above_hull_meV_per_atom": 0, "magnetic_order": "none"}, "notes_on_the_results": {"notes": ["Every transition is moved up by 0.42 eV, which makes the least direct gap 2.71 eV, as in HSE06. The band gap in HSE06 is 2.66 eV, and without phonons nothing is absorbed between the two.", "The transition across r²SCAN+rVV10's least direct gap, at a point near k = (0.33, 1, −0.02), is weak: its Kane energy 2|p|²/m is 0.03 eV, as a mean over polarisations. The first transition at that point whose mean Kane energy is 1 eV or more lies 1.25 eV higher.", "Some polarisation reaches 1 per μm at 2.95 eV, and at 3.03 eV all of them do, a spread of 0.08 eV. The first polarisation lies at 5° from c and the last along b, 90° apart.", "Up to 10 eV, the mean ε₂, smoothed by 0.1 eV, has peaks of 8.7 at 5.5 eV and 9.6 at 6.4 eV.", "The mean index rises by 0.1900 from 656 to 486 nm, for an Abbe number of 8.6, which doesn't count, since the crystal absorbs at or near those wavelengths.", "Sunlight (AM1.5G) offers 4.4 mA/cm² above the band gap of 2.66 eV, of which a film 500 nm thick on a mirror, with no reflection at its front, absorbs 2.2 by direct transitions. With only the radiative loss of a perfect absorber with that gap, a film's efficiency would be 4.7%.", "Spin–orbit coupling, which is left out, narrows the least direct gap by 0.09 eV, and may move the onsets by as much."]}, "run_times": {"this_property": ["HSE06 single point with band energies (13 atoms, 3×3×3 k-mesh, bands at 10 k-points): 64 s on 16 vCPUs (Intel Xeon).", "r²SCAN+rVV10 single point with independent-particle optics (13 atoms, 45 k-points, 151 bands, k·p interpolation between the k-points): 3.8 min on 4 vCPUs (Intel Xeon).", "r²SCAN+rVV10 single point with independent-particle optics (13 atoms, 45 k-points, 1 k-point for the optics, 31 empty bands): 1.8 min on 4 vCPUs (Intel Xeon).", "Together these used 39 vCPU-minutes."]}}